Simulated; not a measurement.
{"material": "amorphous SiO₂/largely crystalline HfO₂ with an oxide layer of La, at 10.9×10¹⁴ cations/cm²", "family": "thinner and thicker dipole layers between amorphous silica and largely crystalline hafnia", "design": {"dopant": "La", "codopant": null, "share": 50, "cations": 12}, "added_cations_1e14_per_cm2": {"La": 10.88}, "method": "Learned potentials made this structure. NEP89 quenched the two films, and PET-MAD relaxed them, and then, with every mass set to 25 u, melted the middle of the stack at 5000 K, held it at 3200 K for 4.5 ps, cooled it to 1400 K in 9 ps and then to 100 K, and relaxed it. r²SCAN at 500 eV (PAW, Γ point, dipole correction) then relaxed it for up to 12 steps, towards 0.12 eV/Å. Atoms tagged 0 stayed where the potentials put them, and those tagged 2 moved as one body. The undoped stacks' and crystalline oxides' values were calculated beforehand in the DFT code, with the same PAW files. A threshold shift is the vacuum step of a blank, which is the same stack with a layer of HfO₂, less this stack's. The blank's layer has as many cations as this one. What HSE06 adds to the blank is taken from a blank with eight. No cell was tested for whether bonds still join the silica to the hafnia.", "check_against_measurements": "At this dose the method failed its check. With La, Al and Y, mean shifts from the blank were 0.37 V off, where predicting no shift gives 0.29, though the three came out in the measured order. From the stack with no layer, which wasn't the check's zero, they were 0.20 V off. The measured values were interpolated or scaled from other doses, and the other elements and quantities are unchecked at this one. Measured with La alone, in other stacks: −55 mV for each 10¹⁴/cm² (Suarez-Segovia et al., IEEE Electron Device Letters), and −0.35 V from a cap of unknown dose (Sato et al., VLSI Symposium 2008).", "limits": "There is no silicon channel, gate metal or fixed charge, and the layer was put at the interface by hand. The potentials have no explicit long-range electrostatics. PET-MAD's energies favour large dipoles more than r²SCAN's do, so it probably exaggerates differences between layers. The slab's free faces can set its gap. The melt's height is fixed by an assumed volume for each oxide, which the added thickness mostly repeats.", "note": "This is one small glass. Its step scatters from glass to glass by 0.6 to 1.2 V, depending on the layer, so only the mean of many is a prediction. A state's shares are as the DFT code divides it among the atoms, and another division would give other shares.", "zero_of_the_shifts": "The blank only adds HfO₂ to HfO₂, which should shift nothing, yet its vacuum step lies 0.41 ± 0.05 V from that of the stack with no layer, for an unknown cause. So the zero of these shifts is unsure by about that much, and those from the blank were mostly more negative than the measured ones.", "threshold_shift_of_all_cells_V": {"mean": -0.911, "standard_error": 0.063, "cells": 128, "mean_from_the_stack_with_no_layer": -0.501}, "r2SCAN": {"vacuum_step_hafnia_less_silica_eV": -0.463, "slab_gap_eV": 3.896, "highest_filled_state_shares": {"O": 0.94, "Si": 0.02, "Hf": 0.0, "La": 0.03}, "lowest_empty_state_shares": {"O": 0.07, "Si": 0.01, "Hf": 0.0, "La": 0.92}, "threshold_shift_V": -0.946, "largest_force_left_eV_per_angstrom": 0.585, "dopants": {"La": {"effective_coordination_number": 5.29, "oxygen_bond_angstrom": 2.447, "share_of_its_oxygens_on_Si": 0.55, "share_of_its_oxygens_on_Hf": 0.4}}, "Si_O_Si_bridges": 37, "oxygens_on_one_Si": 22, "O_O_bonds": 0}, "structure_from_the_learned_potentials": {"cell_angstrom": [10.5, 10.5, 31.0], "elements": "O O Si O O O O O O O Si O O O Si Si O O Si Si O O Si Si O O Si O Si Si O Si Si Si Si Si O Si Si O Si O Si O O O O O Si O O O O O O Si O O O O O O O Si O O Si O O O O O Hf O O Hf O O O O O Hf Hf Hf O Hf O O O O Hf O O O Hf O O Hf Hf O O O O O O O Hf O O O Hf Hf Hf O O O O O O O O Hf O O O Hf Hf Hf O Hf O Hf O O Hf O O O O Hf Hf Hf O O La La O O La O O La La O O La O La O O La O O O O O La La O O La O O La", "tags": "010111010010110100001001011111000111000000000101000011110111110111111000211212212211112222212211112211211212211121122121221121121222211211221221111111111111111111111111111111", "positions_angstrom": [[8.918, 8.432, 8.292], [6.973, 1.394, 13.514], [9.775, 1.052, 7.059], [6.946, 9.462, 9.739], [9.474, 9.07, 10.732], [5.699, 0.798, 11.188], [4.837, 8.443, 7.89], [0.215, 4.31, 13.889], [6.283, 1.078, 8.506], [0.777, 1.049, 6.471], [7.228, 7.951, 13.26], [5.702, 6.305, 5.462], [1.256, 9.913, 9.802], [5.154, 6.707, 9.937], [7.134, 6.383, 6.334], [3.981, 4.328, 14.53], [3.78, 4.45, 5.207], [2.109, 9.531, 5.347], [1.842, 8.138, 6.188], [5.511, 2.351, 7.861], [9.357, 7.976, 16.282], [2.535, 3.349, 7.161], [4.111, 5.93, 5.858], [8.265, 4.011, 10.473], [6.579, 3.515, 7.638], [2.352, 1.559, 12.722], [0.721, 0.939, 9.618], [9.397, 4.727, 11.401], [0.576, 8.937, 10.933], [8.289, 8.557, 9.754], [4.159, 5.885, 7.482], [8.142, 3.76, 7.36], [2.794, 3.078, 8.73], [8.315, 7.092, 17.101], [0.886, 0.957, 12.452], [9.259, 1.449, 16.817], [8.94, 2.442, 6.759], [2.239, 0.499, 6.045], [9.228, 8.556, 6.702], [8.087, 7.658, 5.932], [5.133, 6.892, 8.325], [8.111, 5.044, 6.335], [3.501, 2.99, 5.896], [4.367, 2.756, 8.929], [4.866, 2.257, 6.386], [6.765, 7.545, 17.403], [2.849, 6.98, 5.539], [6.774, 4.793, 10.718], [3.508, 9.333, 8.22], [3.264, 0.193, 7.326], [6.653, 6.576, 7.877], [2.259, 8.384, 7.757], [7.846, 7.109, 10.284], [10.4, 1.3, 13.667], [0.298, 1.534, 11.062], [6.16, 0.243, 12.717], [0.204, 7.961, 6.245], [2.554, 3.987, 10.063], [8.008, 2.612, 11.186], [4.817, 10.427, 13.549], [1.304, 7.554, 11.058], [3.289, 4.66, 13.071], [8.663, 4.085, 8.871], [5.776, 0.06, 9.713], [4.205, 10.023, 9.58], [6.306, 6.918, 12.334], [6.512, 6.384, 10.821], [1.963, 1.733, 9.044], [8.971, 6.795, 18.568], [9.102, 10.183, 6.45], [2.8, 1.732, 5.114], [9.939, 0.973, 8.679], [10.288, 8.018, 25.459], [4.184, 7.814, 20.761], [1.943, 7.93, 21.945], [6.788, 2.77, 25.462], [5.222, 2.712, 21.096], [1.541, 4.063, 25.834], [3.288, 1.295, 24.072], [4.865, 5.382, 22.189], [10.286, 9.269, 23.876], [3.288, 2.768, 25.46], [5.342, 7.562, 19.097], [0.004, 8.956, 21.787], [0.351, 2.342, 21.016], [6.517, 4.056, 21.644], [8.538, 1.624, 25.886], [3.288, 6.546, 24.074], [6.789, 6.545, 24.074], [8.537, 9.313, 25.834], [8.538, 5.432, 24.361], [3.726, 8.007, 15.719], [10.289, 6.547, 24.07], [1.537, 1.622, 25.884], [0.608, 6.34, 19.013], [1.274, 7.596, 17.702], [7.102, 9.435, 12.541], [9.124, 1.154, 20.395], [3.288, 8.019, 25.461], [5.038, 1.622, 25.886], [1.51, 4.993, 22.158], [9.773, 4.885, 19.943], [10.288, 1.296, 24.073], [8.571, 8.132, 22.039], [8.449, 5.324, 22.246], [5.039, 6.872, 25.886], [3.059, 4.641, 17.975], [6.787, 9.268, 23.877], [10.287, 4.02, 23.88], [6.866, 5.263, 20.046], [8.419, 6.641, 20.642], [5.34, 6.98, 15.947], [6.79, 8.018, 25.461], [3.243, 0.406, 20.272], [8.243, 0.349, 16.158], [5.034, 4.063, 25.834], [8.535, 4.065, 25.836], [9.016, 1.787, 18.434], [6.788, 1.296, 24.074], [0.894, 9.796, 12.344], [8.54, 6.872, 25.886], [5.038, 0.182, 24.361], [10.421, 7.25, 20.669], [1.582, 0.001, 22.289], [3.288, 4.019, 23.876], [3.293, 9.501, 21.697], [7.052, 9.527, 21.692], [1.537, 0.183, 24.359], [5.135, 10.22, 22.215], [5.038, 5.433, 24.362], [5.037, 9.313, 25.834], [8.537, 0.184, 24.361], [6.788, 4.018, 23.878], [6.188, 2.612, 17.55], [3.061, 6.257, 21.608], [1.536, 9.313, 25.832], [4.702, 9.191, 18.344], [8.258, 2.918, 21.262], [3.288, 9.267, 23.877], [10.288, 2.769, 25.462], [10.05, 4.012, 21.694], [1.537, 5.433, 24.362], [1.537, 6.872, 25.886], [3.308, 3.082, 19.062], [7.96, 3.996, 18.055], [1.055, 5.42, 11.994], [8.685, 0.15, 22.256], [8.921, 2.872, 16.075], [5.864, 1.251, 15.651], [2.526, 5.776, 19.714], [0.289, 0.922, 16.607], [8.803, 3.072, 13.349], [2.733, 2.425, 21.346], [5.186, 5.33, 14.893], [4.497, 2.805, 14.258], [5.176, 1.243, 19.139], [1.082, 4.837, 17.666], [2.953, 8.637, 13.608], [8.262, 5.644, 16.354], [6.895, 8.033, 20.251], [9.775, 9.545, 14.727], [3.703, 0.958, 16.631], [6.406, 8.03, 14.657], [1.36, 7.004, 13.903], [4.585, 6.082, 17.811], [2.982, 4.26, 15.85], [0.309, 5.884, 15.513], [2.03, 1.819, 15.298], [8.781, 7.701, 13.486], [1.765, 9.893, 15.004], [4.055, 2.852, 11.759], [10.266, 10.051, 20.179], [7.197, 0.353, 20.171], [2.523, 9.459, 17.298]]}, "structure_after_r2SCAN": {"cell_angstrom": [10.5, 10.5, 31.0], "elements": "O O Si O O O O O O O Si O O O Si Si O O Si Si O O Si Si O O Si O Si Si O Si Si Si Si Si O Si Si O Si O Si O O O O O Si O O O O O O Si O O O O O O O Si O O Si O O O O O Hf O O Hf O O O O O Hf Hf Hf O Hf O O O O Hf O O O Hf O O Hf Hf O O O O O O O Hf O O O Hf Hf Hf O O O O O O O O Hf O O O Hf Hf Hf O Hf O Hf O O Hf O O O O Hf Hf Hf O O La La O O La O O La La O O La O La O O La O O O O O La La O O La O O La", "tags": "010111010010110100001001011111000111000000000101000011110111110111111000211212212211112222212211112211211212211121122121221121121222211211221221111111111111111111111111111111", "positions_angstrom": [[8.918, 8.432, 8.292], [7.033, 0.95, 13.619], [9.775, 1.052, 7.059], [6.84, 9.372, 9.609], [9.291, 9.091, 10.71], [5.769, 0.778, 11.139], [4.837, 8.443, 7.89], [-0.128, 4.321, 14.026], [6.283, 1.078, 8.506], [0.777, 1.049, 6.471], [7.038, 7.766, 13.226], [5.702, 6.305, 5.462], [1.167, 9.915, 9.873], [5.118, 6.692, 9.933], [7.134, 6.383, 6.334], [3.773, 4.246, 14.383], [3.78, 4.45, 5.207], [2.109, 9.531, 5.347], [1.842, 8.138, 6.188], [5.511, 2.351, 7.861], [8.777, 8.098, 16.225], [2.535, 3.349, 7.161], [4.111, 5.93, 5.858], [8.218, 3.949, 10.451], [6.579, 3.515, 7.638], [2.045, 1.392, 13.0], [0.716, 0.959, 9.635], [9.258, 4.743, 11.407], [0.378, 8.948, 10.946], [8.184, 8.499, 9.711], [4.159, 5.885, 7.482], [8.142, 3.76, 7.36], [2.794, 3.078, 8.73], [7.698, 7.19, 16.955], [0.583, 0.976, 12.506], [8.599, 1.506, 16.855], [8.94, 2.442, 6.759], [2.239, 0.499, 6.045], [9.228, 8.556, 6.702], [8.087, 7.658, 5.932], [5.133, 6.892, 8.325], [8.111, 5.044, 6.335], [3.501, 2.99, 5.896], [4.367, 2.756, 8.929], [4.866, 2.257, 6.386], [6.228, 7.822, 17.34], [2.849, 6.98, 5.539], [6.709, 4.683, 10.544], [3.508, 9.333, 8.22], [3.264, 0.193, 7.326], [6.653, 6.576, 7.877], [2.259, 8.384, 7.757], [7.77, 7.055, 10.255], [10.026, 1.427, 13.612], [0.319, 1.618, 11.061], [6.071, 0.079, 12.642], [0.204, 7.961, 6.245], [2.472, 3.973, 10.034], [7.979, 2.563, 11.196], [4.572, 10.526, 13.279], [1.113, 7.574, 11.095], [2.854, 4.24, 13.031], [8.663, 4.085, 8.871], [5.766, 0.046, 9.677], [4.173, 10.044, 9.576], [6.321, 6.56, 12.358], [6.473, 6.252, 10.775], [1.996, 1.692, 9.052], [8.406, 6.608, 18.313], [9.102, 10.183, 6.45], [2.8, 1.732, 5.114], [9.939, 0.973, 8.679], [9.741, 7.95, 25.286], [3.616, 7.786, 20.599], [1.378, 7.878, 21.776], [6.241, 2.702, 25.288], [4.713, 2.647, 20.996], [0.994, 3.995, 25.66], [2.741, 1.226, 23.899], [4.328, 5.338, 22.019], [9.739, 9.201, 23.702], [2.741, 2.7, 25.286], [4.767, 7.666, 18.913], [-0.529, 8.922, 21.58], [-0.188, 2.307, 20.878], [5.989, 4.012, 21.502], [7.991, 1.556, 25.713], [2.741, 6.477, 23.901], [6.242, 6.476, 23.9], [7.989, 9.245, 25.66], [7.991, 5.364, 24.188], [3.453, 8.285, 15.676], [9.742, 6.479, 23.897], [0.99, 1.554, 25.711], [0.116, 6.214, 18.772], [0.743, 7.511, 17.456], [6.804, 9.152, 12.343], [8.564, 1.143, 20.302], [2.741, 7.951, 25.288], [4.491, 1.554, 25.712], [0.967, 4.951, 21.971], [9.3, 4.848, 19.778], [9.74, 1.228, 23.9], [8.072, 8.072, 21.831], [7.93, 5.313, 22.068], [4.492, 6.804, 25.712], [2.685, 4.602, 17.795], [6.24, 9.2, 23.704], [9.74, 3.952, 23.706], [6.373, 5.16, 19.88], [7.921, 6.588, 20.436], [4.953, 7.082, 15.8], [6.242, 7.949, 25.287], [2.675, 0.384, 20.122], [7.559, 0.376, 16.331], [4.487, 3.995, 25.661], [7.988, 3.996, 25.662], [8.386, 1.953, 18.415], [6.241, 1.227, 23.901], [0.517, 9.838, 12.356], [7.993, 6.804, 25.713], [4.491, 0.114, 24.188], [9.901, 7.29, 20.329], [1.029, -0.052, 22.125], [2.741, 3.951, 23.702], [2.746, 9.458, 21.528], [6.514, 9.446, 21.526], [0.99, 0.115, 24.185], [4.592, 10.152, 22.037], [4.491, 5.365, 24.188], [4.49, 9.245, 25.661], [7.99, 0.116, 24.187], [6.241, 3.95, 23.704], [5.558, 2.623, 17.385], [2.52, 6.222, 21.429], [0.989, 9.245, 25.658], [4.098, 9.331, 18.297], [7.734, 2.873, 21.225], [2.741, 9.199, 23.703], [9.741, 2.7, 25.288], [9.516, 3.974, 21.541], [0.99, 5.365, 24.188], [0.99, 6.804, 25.713], [2.827, 3.078, 18.945], [7.256, 4.11, 17.833], [0.941, 5.354, 11.951], [8.142, 0.076, 22.098], [8.335, 2.864, 15.97], [5.3, 1.182, 15.534], [2.018, 5.751, 19.516], [-0.376, 0.975, 16.599], [8.405, 3.218, 13.403], [2.176, 2.393, 21.2], [4.588, 5.599, 14.586], [4.77, 2.991, 13.992], [4.674, 1.222, 19.055], [0.74, 4.78, 17.331], [2.515, 8.822, 13.654], [7.31, 5.828, 16.115], [6.324, 7.935, 20.126], [9.041, 9.807, 14.71], [2.975, 0.978, 16.277], [6.136, 8.062, 14.545], [1.372, 6.828, 13.78], [4.157, 6.117, 17.624], [2.922, 3.959, 15.768], [-0.145, 6.308, 15.277], [1.221, 2.177, 15.359], [8.595, 7.602, 13.556], [0.943, 9.658, 15.047], [3.784, 2.484, 11.813], [9.732, 10.068, 20.006], [6.671, 0.274, 20.026], [1.846, 9.578, 17.209]]}, "run_times": ["melt and quench of 2 cells with the learned potential PET-MAD, 64 runs (174 atoms): 2,395 to 6,739 s each on 4 vCPUs (AMD EPYC, Intel Xeon).", "r²SCAN relaxation, 128 runs (174 atoms): 139 to 1,175 s each on 16 vCPUs (AMD EPYC, Intel Xeon).", "HSE06 single point, 4 runs (174 atoms): 492 to 1,382 s each on 16 vCPUs (AMD EPYC, Intel Xeon)."]}